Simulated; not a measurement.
{"material": "TaSi₂ on CdZnTe₂(110)", "family": "semiconductors under one contact", "design": {"semiconductor": "CdZnTe2", "face": "(110)", "contact": "TaSi2"}, "name": "TaSi₂ on CdZnTe₂(110)", "semiconductor": "CdZnTe2", "semiconductor_face": "(110)", "contact": "TaSi2", "contact_structure": "CrSi₂ type", "contact_space_group": "P6_222", "spin": "none, so any magnetic order is left out", "terminating_element": null, "segregated_element": null, "method": "Periodic cells of alternating semiconductor and contact, each with two interfaces and its own orientation of the contact, which takes the strain. The learned potential PET-MAD chose each cell's endings and arrangement. Our DFT code then relaxed all but the semiconductor's middle in r²SCAN (PAW, 480 eV). A barrier joins r²SCAN's Fermi level to the bulk's HSE06 band edges through the electrostatic potential in that middle, with spin–orbit coupling in the valence edge. It and the interface energy are means of the cell's two interfaces. The interface energy is against the bulk semiconductor and the strained contact, whose strain energy is the learned potential's, at the chemical potentials given, which are in the middle of any range that is left free, and against the pure element for any added atoms. That with no reservoir has each cell at the potentials that favour it least, of those that the two crystals allow with the difference between the two mixed elements held as given. A relaxation has settled once its forces are under 0.12 eV/Å and the next step promises under 0.03 eV, or once they are under 0.35 eV/Å and two steps have gained under 0.03 eV.", "check_against_measurements": {"summary": "The calculated electron barriers were compared with 84 published values, for cleanly laid metals and a few silicides on 16 semiconductors, and their difference between two semiconductors under one contact was 0.42 eV off (root mean square), or 0.38 eV without two partly finished cases. Diamond, SiC, GaN and ZnO were then set aside, as their barriers had been 0.6 to 1.2 eV off in separate checks of changing the contact, and on the other eleven it was 0.30 eV off, against 0.58 eV for predicting none, with barriers that were 0.16 eV too low on average, and nearly 0.4 eV on ZnS, ZnTe and CdTe. The difference between two contacts on one III–V crystal was worse than predicting none, and so was that between two nitrides or other such compounds on Si or Ge. On Ge, counting a later comparison, six of the seven contacts that were calculated under 0.35 eV measure 0.49 to 0.60. The ordered alloys, InAs, GaSb, AlSb, AlP, BP, BAs, BeTe, CdSe, the polar faces of CdS, compound contacts on any of these but Si and Ge, hole barriers, interface energies and the effect of changing the face are unchecked.", "properties": {"electron barrier": {"bar": "missed, with an error in a change of 0.42 eV, against a bar of 0.40 and 1.50 for predicting no change, once two partly finished cases are counted", "least_change_taken_as_resolved": "0.45 eV"}}, "failed": {"a barrier's change between two contacts on one III–V crystal": "an error in a change of 0.22 eV, against a bar of 0.40 and 0.17 for predicting no change", "a barrier's change between two nitrides or other such compounds on Si or Ge": "an error in a change of 0.36 eV, against a bar of 0.40 and 0.26 for predicting no change"}}, "notes": ["every interface is clean and at 0 K; the search lets the outer 3 to 4 Å of each crystal mix, which for a reactive metal can take up most or all of the contact, as that may be only 11 Å thick", "the search is short and can miss the lowest arrangement, and the barriers have no image lowering or band bending", "the k-mesh is shifted to leave out the zone's centre, so states at a band's very edge aren't sampled; a negative barrier means that the Fermi level lies in the band, and its size is rough", "VASP supplied the band edges' small steps from the k-mesh to the true extrema, and the spin–orbit shift", "the two mixed elements' chemical potentials differ as the energies of formation of CdTe and ZnTe do, or as nearly as the contact allows", "CdZnTe₂ is an ordered crystal, which stands for the alloy with equal parts", "a parent compound's calculated gap is 0.2 to 0.4 eV too narrow, so this crystal's is probably narrower than the real alloy's"], "caution": "Some of these results are doubtful; see the notes after them.", "electron_barrier_eV": 0.43, "hole_barrier_eV": 1.05, "hse06_band_gap_eV": 1.48, "interface_energy_J_per_m2": 1.64, "interface_energy_with_no_reservoir_J_per_m2": 2.07, "values_are": "means over the cells", "cells_without_a_result": 0, "barrier_standard_error_eV": 0.1, "barrier_standard_error_is": "from the 0.14 eV by which such a contact's cells usually scatter", "chemical_potentials_against_the_elements_eV": {"Cd": -0.56, "Zn": -0.56, "Te": -0.56, "Ta": -0.69, "Si": -0.35}, "cells": [{"contact_face": "(10-10)", "contact_strains_percent": [-2.8, -6.5], "area_angstrom2": 57.0, "formula": "Cd12Si40Ta22Te27Zn12", "electron_barrier_eV": 0.49, "hole_barrier_eV": 0.98, "interface_energy_J_per_m2": 1.61, "k_mesh": [4, 4, 1], "largest_force_eV_per_angstrom": 0.116, "relaxation_settled": true, "thickest_mixed_layer_angstrom": 0.0, "contact_atoms": 62, "contact_atoms_over_3.6_angstrom_from_the_semiconductors": 40, "structure_from_the_learned_potential": {"lattice_angstrom": [[4.468, 6.376, 0.0], [-4.468, 6.376, 0.0], [-2.373, 0.591, 43.886]], "species": ["Ta", "Ta", "Si", "Si", "Si", "Si", "Si", "Si", "Ta", "Ta", "Ta", "Ta", "Si", "Si", "Zn", "Te", "Te", "Te", "Te", "Cd", "Cd", "Zn", "Te", "Zn", "Te", "Te", "Cd", "Te", "Cd", "Zn", "Te", "Zn", "Te", "Te", "Cd", "Te", "Cd", "Zn", "Te", "Zn", "Te", "Te", "Cd", "Te", "Cd", "Zn", "Te", "Zn", "Te", "Te", "Cd", "Te", "Cd", "Zn", "Te", "Zn", "Te", "Cd", "Te", "Cd", "Te", "Te", "Te", "Te", "Zn", "Si", "Si", "Ta", "Ta", "Ta", "Ta", "Si", "Si", "Si", "Si", "Si", "Si", "Ta", "Ta", "Si", "Si", "Si", "Si", "Si", "Si", "Ta", "Ta", "Ta", "Ta", "Si", "Si", "Si", "Si", "Si", "Si", "Ta", "Ta", "Si", "Si", "Si", "Si", "Si", "Si", "Ta", "Ta", "Ta", "Ta", "Si", "Si", "Si", "Si", "Si", "Si"], "cartesian_positions_angstrom": [[1.144, 10.356, -16.463], [1.14, 3.979, -16.442], [2.314, 8.252, -15.782], [-2.148, 8.245, -15.784], [-0.032, 6.099, -15.739], [-0.024, 12.454, -15.697], [-1.106, 10.358, -15.123], [-1.111, 4.0, -15.076], [2.227, 6.166, -14.382], [-2.256, 6.173, -14.384], [0.046, 1.834, -14.374], [0.061, 8.207, -14.338], [1.119, 4.009, -13.68], [0.954, 10.502, -13.647], [-0.013, 5.898, -12.568], [2.377, 8.162, -12.404], [-2.11, 8.188, -12.391], [0.002, 11.456, -10.198], [-0.008, 4.956, -10.047], [-2.338, 3.358, -9.812], [2.336, 3.381, -9.783], [-4.474, 6.282, -7.863], [-2.26, 7.818, -7.804], [-0.007, 6.411, -7.791], [2.247, 7.816, -7.808], [0.0, 11.288, -5.585], [2.234, 3.188, -5.585], [0.0, 4.912, -5.585], [2.234, 9.564, -5.585], [-4.468, 6.376, -3.351], [-2.234, 7.841, -3.351], [0.0, 6.376, -3.351], [2.234, 7.841, -3.351], [0.0, 11.288, -1.117], [2.234, 3.188, -1.117], [0.0, 4.912, -1.117], [2.234, 9.564, -1.117], [-4.468, 6.376, 1.117], [-2.234, 7.841, 1.117], [0.0, 6.376, 1.117], [2.234, 7.841, 1.117], [0.0, 11.288, 3.351], [2.234, 3.188, 3.351], [0.0, 4.912, 3.351], [2.234, 9.564, 3.351], [-4.468, 6.376, 5.585], [-2.234, 7.841, 5.585], [0.0, 6.376, 5.585], [2.234, 7.841, 5.585], [0.001, 11.337, 7.897], [2.273, 3.177, 7.818], [0.003, 4.848, 7.718], [2.203, 9.558, 7.809], [-0.003, 6.269, 9.914], [2.162, 7.821, 10.058], [0.0, 0.097, 10.13], [-2.165, 7.827, 10.079], [-2.328, 3.397, 12.025], [0.008, 4.825, 12.056], [2.327, 3.348, 12.112], [-0.004, 11.539, 12.515], [2.107, 8.929, 15.035], [-2.575, 8.956, 15.078], [0.036, 6.481, 15.107], [-4.276, 6.201, 15.177], [-1.231, 10.961, 16.317], [-1.241, 4.585, 16.355], [-0.126, 8.752, 16.947], [-2.299, 6.785, 16.998], [2.14, 6.754, 16.999], [-0.141, 2.399, 17.026], [0.995, 10.965, 17.753], [1.019, 4.572, 17.796], [-0.06, 0.309, 18.391], [-0.058, 6.694, 18.434], [2.066, 8.829, 18.436], [-2.4, 8.834, 18.443], [-1.231, 4.57, 19.096], [-1.23, 10.949, 19.1], [-2.389, 6.702, 19.723], [2.085, 6.703, 19.729], [-0.074, 8.82, 19.724], [-0.075, 2.432, 19.731], [1.001, 4.57, 20.399], [1.003, 10.949, 20.393], [-2.348, 8.793, 21.176], [2.121, 8.796, 21.172], [-0.112, 0.343, 21.177], [-0.114, 6.725, 21.168], [-1.229, 10.946, 21.933], [-1.228, 4.572, 21.932], [-2.307, 6.698, 22.62], [2.16, 6.7, 22.621], [-0.152, 2.439, 22.62], [-0.151, 8.816, 22.618], [1.002, 4.568, 23.267], [1.003, 10.944, 23.267], [-0.152, 0.322, 23.918], [-0.151, 6.699, 23.92], [-2.309, 8.818, 23.922], [2.159, 8.818, 23.924], [-1.231, 4.57, 24.606], [-1.231, 10.945, 24.607], [-0.113, 2.418, 25.361], [-0.112, 8.794, 25.361], [2.121, 6.718, 25.358], [-2.346, 6.721, 25.362], [1.004, 4.57, 26.141], [1.009, 10.947, 26.143], [-0.078, 0.325, 26.81], [-0.067, 6.702, 26.816], [2.084, 8.804, 26.812], [-2.383, 8.81, 26.81]]}, "structure_relaxed_in_r2scan": {"lattice_angstrom": [[4.468, 6.376, 0.0], [-4.468, 6.376, 0.0], [-2.4, 0.592, 43.945]], "species": ["Ta", "Ta", "Si", "Si", "Si", "Si", "Si", "Si", "Ta", "Ta", "Ta", "Ta", "Si", "Si", "Zn", "Te", "Te", "Te", "Te", "Cd", "Cd", "Zn", "Te", "Zn", "Te", "Te", "Cd", "Te", "Cd", "Zn", "Te", "Zn", "Te", "Te", "Cd", "Te", "Cd", "Zn", "Te", "Zn", "Te", "Te", "Cd", "Te", "Cd", "Zn", "Te", "Zn", "Te", "Te", "Cd", "Te", "Cd", "Zn", "Te", "Zn", "Te", "Cd", "Te", "Cd", "Te", "Te", "Te", "Te", "Zn", "Si", "Si", "Ta", "Ta", "Ta", "Ta", "Si", "Si", "Si", "Si", "Si", "Si", "Ta", "Ta", "Si", "Si", "Si", "Si", "Si", "Si", "Ta", "Ta", "Ta", "Ta", "Si", "Si", "Si", "Si", "Si", "Si", "Ta", "Ta", "Si", "Si", "Si", "Si", "Si", "Si", "Ta", "Ta", "Ta", "Ta", "Si", "Si", "Si", "Si", "Si", "Si"], "cartesian_positions_angstrom": [[1.166, 10.352, -16.458], [1.156, 3.986, -16.42], [2.368, 8.26, -15.781], [-2.1, 8.244, -15.8], [-0.035, 6.1, -15.716], [-0.025, 12.453, -15.692], [-1.091, 10.362, -15.097], [-1.102, 4.01, -15.018], [2.238, 6.186, -14.371], [-2.259, 6.204, -14.369], [0.088, 1.826, -14.362], [0.099, 8.198, -14.33], [1.154, 4.006, -13.679], [0.905, 10.567, -13.66], [-0.126, 5.786, -12.617], [2.394, 8.15, -12.384], [-2.085, 8.177, -12.379], [-0.015, 11.456, -10.183], [-0.026, 4.953, -10.051], [-2.347, 3.362, -9.83], [2.304, 3.392, -9.794], [-4.481, 6.283, -7.87], [-2.264, 7.823, -7.8], [-0.014, 6.409, -7.807], [2.237, 7.822, -7.804], [0.0, 11.288, -5.585], [2.234, 3.188, -5.585], [0.0, 4.912, -5.585], [2.234, 9.564, -5.585], [-4.468, 6.376, -3.351], [-2.234, 7.841, -3.351], [0.0, 6.376, -3.351], [2.234, 7.841, -3.351], [0.0, 11.288, -1.117], [2.234, 3.188, -1.117], [0.0, 4.912, -1.117], [2.234, 9.564, -1.117], [-4.468, 6.376, 1.117], [-2.234, 7.841, 1.117], [0.0, 6.376, 1.117], [2.234, 7.841, 1.117], [0.0, 11.288, 3.351], [2.234, 3.188, 3.351], [0.0, 4.912, 3.351], [2.234, 9.564, 3.351], [-4.468, 6.376, 5.585], [-2.234, 7.841, 5.585], [0.0, 6.376, 5.585], [2.234, 7.841, 5.585], [-0.0, 11.343, 7.895], [2.272, 3.174, 7.839], [0.002, 4.846, 7.692], [2.197, 9.558, 7.828], [-0.003, 6.278, 9.874], [2.168, 7.824, 10.058], [0.001, 0.085, 10.155], [-2.168, 7.827, 10.079], [-2.337, 3.408, 12.045], [0.01, 4.818, 11.972], [2.351, 3.375, 12.115], [0.0, 11.562, 12.533], [2.114, 8.972, 15.005], [-2.56, 8.961, 15.042], [0.064, 6.431, 15.072], [-4.275, 6.17, 15.238], [-1.273, 10.941, 16.316], [-1.204, 4.585, 16.369], [-0.121, 8.737, 16.901], [-2.294, 6.803, 16.957], [2.142, 6.772, 16.969], [-0.14, 2.374, 16.987], [0.986, 10.969, 17.705], [1.017, 4.557, 17.769], [-0.048, 0.304, 18.357], [-0.047, 6.696, 18.408], [2.035, 8.838, 18.393], [-2.406, 8.819, 18.427], [-1.237, 4.564, 19.096], [-1.229, 10.943, 19.085], [-2.383, 6.712, 19.693], [2.098, 6.714, 19.689], [-0.092, 8.802, 19.689], [-0.092, 2.413, 19.69], [1.004, 4.564, 20.41], [0.997, 10.943, 20.414], [-2.357, 8.789, 21.177], [2.117, 8.795, 21.165], [-0.114, 0.339, 21.172], [-0.111, 6.717, 21.16], [-1.23, 10.94, 21.941], [-1.234, 4.568, 21.943], [-2.311, 6.706, 22.636], [2.156, 6.707, 22.636], [-0.154, 2.427, 22.636], [-0.152, 8.802, 22.634], [1.002, 4.568, 23.284], [1.002, 10.942, 23.287], [-0.152, 0.324, 23.941], [-0.156, 6.702, 23.941], [-2.308, 8.809, 23.941], [2.16, 8.807, 23.941], [-1.234, 4.566, 24.638], [-1.23, 10.942, 24.632], [-0.11, 2.416, 25.396], [-0.109, 8.795, 25.398], [2.117, 6.714, 25.397], [-2.348, 6.72, 25.399], [0.996, 4.569, 26.17], [1.004, 10.948, 26.172], [-0.089, 0.334, 26.868], [-0.086, 6.72, 26.88], [2.095, 8.794, 26.887], [-2.368, 8.795, 26.878]]}}, {"contact_face": "(10-10)", "contact_strains_percent": [-3.5, -5.8], "area_angstrom2": 85.5, "formula": "Cd18Si59Ta33Te41Zn19", "electron_barrier_eV": 0.36, "hole_barrier_eV": 1.12, "interface_energy_J_per_m2": 1.66, "rough_electron_barriers_at_the_semiconductors_upper_and_lower_faces_from_the_field_in_its_middle_eV": [0.48, 0.24], "k_mesh": [4, 2, 1], "largest_force_eV_per_angstrom": 0.1, "relaxation_settled": true, "thickest_mixed_layer_angstrom": 0.0, "contact_atoms": 92, "contact_atoms_over_3.6_angstrom_from_the_semiconductors": 58, "structure_from_the_learned_potential": {"lattice_angstrom": [[4.468, 6.376, 0.0], [-8.936, 6.376, 0.0], [-3.437, 4.269, 44.109]], "species": ["Ta", "Ta", "Ta", "Si", "Si", "Si", "Si", "Si", "Si", "Si", "Si", "Si", "Ta", "Ta", "Ta", "Ta", "Ta", "Ta", "Si", "Si", "Si", "Zn", "Te", "Te", "Zn", "Te", "Te", "Te", "Te", "Te", "Cd", "Cd", "Cd", "Zn", "Te", "Zn", "Te", "Zn", "Te", "Te", "Cd", "Te", "Cd", "Te", "Cd", "Zn", "Te", "Zn", "Te", "Zn", "Te", "Te", "Cd", "Te", "Cd", "Te", "Cd", "Zn", "Te", "Zn", "Te", "Zn", "Te", "Te", "Cd", "Te", "Cd", "Te", "Cd", "Zn", "Te", "Zn", "Te", "Zn", "Te", "Te", "Cd", "Te", "Cd", "Te", "Cd", "Zn", "Te", "Te", "Zn", "Zn", "Te", "Cd", "Te", "Cd", "Cd", "Te", "Te", "Zn", "Te", "Te", "Te", "Zn", "Te", "Si", "Si", "Ta", "Ta", "Ta", "Ta", "Ta", "Ta", "Si", "Si", "Si", "Si", "Si", "Si", "Si", "Si", "Si", "Ta", "Ta", "Ta", "Si", "Si", "Si", "Si", "Si", "Si", "Si", "Si", "Si", "Ta", "Ta", "Ta", "Ta", "Ta", "Ta", "Si", "Si", "Si", "Si", "Si", "Si", "Si", "Si", "Si", "Ta", "Ta", "Ta", "Si", "Si", "Si", "Si", "Si", "Si", "Si", "Si", "Si", "Ta", "Ta", "Ta", "Ta", "Ta", "Ta", "Si", "Si", "Si", "Si", "Si", "Si", "Si", "Si", "Si"], "cartesian_positions_angstrom": [[0.155, 6.285, -16.832], [-1.33, 10.534, -16.782], [-7.289, 8.416, -16.774], [1.734, 8.1, -16.167], [-1.429, 4.478, -16.126], [-5.69, 10.242, -16.111], [-2.924, 8.709, -16.09], [-4.2, 5.953, -16.041], [0.052, 0.244, -16.037], [-6.537, 6.288, -15.598], [0.87, 4.191, -15.493], [-0.568, 8.379, -15.475], [-0.79, 2.374, -14.777], [2.514, 5.988, -14.739], [-3.362, 3.792, -14.703], [-2.227, 6.59, -14.683], [-3.693, 10.825, -14.641], [-4.921, 8.125, -14.641], [0.155, 6.268, -14.028], [1.527, 2.209, -13.985], [-1.251, 10.312, -13.993], [-1.323, 4.613, -12.926], [-5.887, 10.37, -12.816], [-6.848, 6.356, -12.748], [-4.05, 5.574, -12.737], [-2.774, 8.489, -12.679], [1.841, 8.164, -12.684], [-0.113, 4.954, -10.276], [-4.381, 4.88, -10.088], [-4.412, 11.578, -9.916], [-2.192, 3.09, -9.934], [-2.31, 9.783, -9.847], [2.268, 3.641, -9.637], [-4.446, 6.358, -7.83], [-2.244, 7.839, -7.858], [-8.893, 6.462, -7.676], [-6.65, 7.886, -7.849], [-0.077, 6.304, -7.874], [2.182, 7.76, -7.782], [-4.468, 4.912, -5.585], [-2.234, 9.564, -5.585], [-4.468, 11.288, -5.585], [2.234, 3.188, -5.585], [0.0, 4.912, -5.585], [-2.234, 3.188, -5.585], [-4.468, 6.376, -3.351], [-2.234, 7.841, -3.351], [-8.936, 6.376, -3.351], [-6.702, 7.841, -3.351], [0.0, 6.376, -3.351], [2.234, 7.841, -3.351], [-4.468, 4.912, -1.117], [-2.234, 9.564, -1.117], [-4.468, 11.288, -1.117], [2.234, 3.188, -1.117], [0.0, 4.912, -1.117], [-2.234, 3.188, -1.117], [-4.468, 6.376, 1.117], [-2.234, 7.841, 1.117], [-8.936, 6.376, 1.117], [-6.702, 7.841, 1.117], [0.0, 6.376, 1.117], [2.234, 7.841, 1.117], [-4.468, 4.912, 3.351], [-2.234, 9.564, 3.351], [-4.468, 11.288, 3.351], [2.234, 3.188, 3.351], [0.0, 4.912, 3.351], [-2.234, 3.188, 3.351], [-4.468, 6.376, 5.585], [-2.234, 7.841, 5.585], [-8.936, 6.376, 5.585], [-6.702, 7.841, 5.585], [0.0, 6.376, 5.585], [2.234, 7.841, 5.585], [-4.446, 4.857, 7.69], [-2.236, 9.566, 7.795], [-4.49, 11.27, 7.855], [2.197, 3.177, 7.824], [-0.003, 4.94, 7.871], [-2.19, 3.158, 7.833], [-4.445, 6.381, 9.804], [-2.226, 7.834, 10.031], [-6.734, 7.781, 10.046], [4.414, 6.342, 10.098], [0.02, 6.388, 10.129], [2.245, 7.848, 10.128], [-2.234, 9.861, 11.929], [-4.439, 5.027, 11.966], [-2.279, 3.34, 12.212], [-6.717, 9.454, 12.257], [0.051, 4.96, 12.426], [-4.566, 11.298, 12.458], [0.602, 5.812, 14.957], [-7.135, 8.201, 14.96], [-2.386, 2.295, 14.993], [-3.925, 6.906, 15.015], [-5.579, 11.112, 15.042], [-1.156, 9.926, 15.028], [-1.627, 6.141, 16.143], [-3.409, 10.69, 16.179], [-6.052, 5.994, 16.782], [-3.465, 4.49, 16.788], [-0.122, 8.058, 16.872], [-4.942, 8.794, 16.883], [1.395, 3.858, 16.922], [2.479, 6.634, 16.931], [-8.501, 6.386, 17.583], [-1.026, 4.096, 17.602], [-2.531, 8.426, 17.636], [-6.883, 8.054, 18.282], [-4.158, 6.705, 18.277], [-0.9, 10.154, 18.278], [-5.623, 10.973, 18.288], [0.563, 5.886, 18.289], [-2.655, 2.426, 18.292], [-1.794, 6.299, 18.948], [-3.268, 10.558, 18.952], [-0.299, 2.052, 19.02], [-6.134, 5.994, 19.567], [1.316, 3.876, 19.601], [-0.178, 8.108, 19.597], [-3.392, 4.49, 19.57], [-4.882, 8.75, 19.594], [2.561, 6.608, 19.609], [-2.529, 8.428, 20.258], [-8.481, 6.29, 20.255], [-1.044, 4.19, 20.256], [-4.172, 6.65, 21.033], [-5.657, 10.9, 21.057], [-2.68, 2.404, 21.044], [-6.852, 8.078, 21.04], [0.592, 5.956, 21.059], [-0.889, 10.207, 21.033], [-1.793, 6.304, 21.806], [-3.274, 10.552, 21.801], [-0.3, 2.053, 21.808], [-6.117, 5.908, 22.472], [1.329, 3.783, 22.489], [-0.159, 8.034, 22.486], [-4.909, 8.823, 22.483], [2.539, 6.698, 22.491], [-3.418, 4.573, 22.48], [-2.533, 8.43, 23.138], [-8.489, 6.304, 23.139], [-1.046, 4.179, 23.146], [-6.884, 8.112, 23.788], [0.564, 5.986, 23.795], [-0.921, 10.234, 23.786], [-4.138, 6.622, 23.785], [-5.628, 10.878, 23.793], [-2.648, 2.373, 23.796], [-3.275, 10.554, 24.47], [-0.297, 2.047, 24.485], [-1.786, 6.31, 24.479], [-4.915, 8.78, 25.223], [2.523, 6.653, 25.252], [-3.422, 4.528, 25.231], [1.337, 3.831, 25.233], [-0.142, 8.078, 25.244], [-6.114, 5.954, 25.219], [-2.531, 8.428, 26.002], [-8.498, 6.304, 26.014], [-1.044, 4.178, 25.999], [-6.858, 8.041, 26.667], [0.592, 5.902, 26.707], [-0.888, 10.16, 26.678], [-5.672, 10.946, 26.692], [-2.68, 2.456, 26.7], [-4.168, 6.698, 26.658]]}, "structure_relaxed_in_r2scan": {"lattice_angstrom": [[4.468, 6.376, 0.0], [-8.936, 6.376, 0.0], [-3.431, 4.266, 44.184]], "species": ["Ta", "Ta", "Ta", "Si", "Si", "Si", "Si", "Si", "Si", "Si", "Si", "Si", "Ta", "Ta", "Ta", "Ta", "Ta", "Ta", "Si", "Si", "Si", "Zn", "Te", "Te", "Zn", "Te", "Te", "Te", "Te", "Te", "Cd", "Cd", "Cd", "Zn", "Te", "Zn", "Te", "Zn", "Te", "Te", "Cd", "Te", "Cd", "Te", "Cd", "Zn", "Te", "Zn", "Te", "Zn", "Te", "Te", "Cd", "Te", "Cd", "Te", "Cd", "Zn", "Te", "Zn", "Te", "Zn", "Te", "Te", "Cd", "Te", "Cd", "Te", "Cd", "Zn", "Te", "Zn", "Te", "Zn", "Te", "Te", "Cd", "Te", "Cd", "Te", "Cd", "Zn", "Te", "Te", "Zn", "Zn", "Te", "Cd", "Te", "Cd", "Cd", "Te", "Te", "Zn", "Te", "Te", "Te", "Zn", "Te", "Si", "Si", "Ta", "Ta", "Ta", "Ta", "Ta", "Ta", "Si", "Si", "Si", "Si", "Si", "Si", "Si", "Si", "Si", "Ta", "Ta", "Ta", "Si", "Si", "Si", "Si", "Si", "Si", "Si", "Si", "Si", "Ta", "Ta", "Ta", "Ta", "Ta", "Ta", "Si", "Si", "Si", "Si", "Si", "Si", "Si", "Si", "Si", "Ta", "Ta", "Ta", "Si", "Si", "Si", "Si", "Si", "Si", "Si", "Si", "Si", "Ta", "Ta", "Ta", "Ta", "Ta", "Ta", "Si", "Si", "Si", "Si", "Si", "Si", "Si", "Si", "Si"], "cartesian_positions_angstrom": [[0.145, 6.278, -16.849], [-1.336, 10.54, -16.786], [-7.285, 8.423, -16.775], [1.717, 8.119, -16.181], [-1.439, 4.454, -16.146], [-5.696, 10.264, -16.107], [-2.926, 8.704, -16.096], [-4.207, 5.973, -16.069], [0.055, 0.224, -16.046], [-6.534, 6.3, -15.582], [0.863, 4.202, -15.499], [-0.578, 8.366, -15.448], [-0.794, 2.359, -14.767], [2.504, 6.018, -14.726], [-3.378, 3.803, -14.71], [-2.248, 6.562, -14.679], [-3.698, 10.844, -14.66], [-4.896, 8.121, -14.638], [0.145, 6.241, -14.048], [1.528, 2.238, -13.98], [-1.258, 10.295, -13.981], [-1.283, 4.566, -12.976], [-5.881, 10.385, -12.812], [-6.771, 6.367, -12.757], [-4.044, 5.563, -12.721], [-2.77, 8.451, -12.657], [1.844, 8.215, -12.673], [-0.107, 4.966, -10.272], [-4.39, 4.862, -10.071], [-4.426, 11.582, -9.905], [-2.178, 3.087, -9.973], [-2.326, 9.776, -9.881], [2.258, 3.616, -9.694], [-4.442, 6.351, -7.848], [-2.239, 7.84, -7.856], [-8.89, 6.466, -7.682], [-6.645, 7.892, -7.848], [-0.072, 6.298, -7.901], [2.185, 7.776, -7.779], [-4.468, 4.912, -5.585], [-2.234, 9.564, -5.585], [-4.468, 11.288, -5.585], [2.234, 3.188, -5.585], [0.0, 4.912, -5.585], [-2.234, 3.188, -5.585], [-4.468, 6.376, -3.351], [-2.234, 7.841, -3.351], [-8.936, 6.376, -3.351], [-6.702, 7.841, -3.351], [0.0, 6.376, -3.351], [2.234, 7.841, -3.351], [-4.468, 4.912, -1.117], [-2.234, 9.564, -1.117], [-4.468, 11.288, -1.117], [2.234, 3.188, -1.117], [0.0, 4.912, -1.117], [-2.234, 3.188, -1.117], [-4.468, 6.376, 1.117], [-2.234, 7.841, 1.117], [-8.936, 6.376, 1.117], [-6.702, 7.841, 1.117], [0.0, 6.376, 1.117], [2.234, 7.841, 1.117], [-4.468, 4.912, 3.351], [-2.234, 9.564, 3.351], [-4.468, 11.288, 3.351], [2.234, 3.188, 3.351], [0.0, 4.912, 3.351], [-2.234, 3.188, 3.351], [-4.468, 6.376, 5.585], [-2.234, 7.841, 5.585], [-8.936, 6.376, 5.585], [-6.702, 7.841, 5.585], [0.0, 6.376, 5.585], [2.234, 7.841, 5.585], [-4.45, 4.859, 7.685], [-2.239, 9.564, 7.821], [-4.488, 11.269, 7.832], [2.192, 3.182, 7.838], [-0.006, 4.943, 7.853], [-2.195, 3.162, 7.849], [-4.452, 6.381, 9.809], [-2.231, 7.837, 10.042], [-6.741, 7.786, 10.033], [4.416, 6.338, 10.087], [0.018, 6.387, 10.125], [2.247, 7.846, 10.112], [-2.24, 9.846, 11.975], [-4.454, 5.035, 11.964], [-2.295, 3.333, 12.226], [-6.732, 9.477, 12.262], [0.031, 4.97, 12.39], [-4.569, 11.304, 12.417], [0.59, 5.768, 14.932], [-7.108, 8.262, 14.888], [-2.394, 2.263, 14.942], [-3.891, 6.942, 14.973], [-5.522, 11.293, 15.004], [-1.184, 9.902, 14.988], [-1.632, 6.156, 16.138], [-3.4, 10.676, 16.174], [-6.029, 5.995, 16.737], [-3.479, 4.495, 16.761], [-0.095, 8.053, 16.853], [-4.966, 8.807, 16.865], [1.413, 3.841, 16.874], [2.46, 6.648, 16.895], [-8.513, 6.377, 17.531], [-1.01, 4.108, 17.554], [-2.53, 8.42, 17.616], [-6.885, 8.022, 18.246], [-4.174, 6.715, 18.264], [-0.886, 10.143, 18.262], [-5.637, 10.992, 18.267], [0.572, 5.874, 18.266], [-2.651, 2.461, 18.261], [-1.795, 6.297, 18.927], [-3.269, 10.557, 18.921], [-0.297, 2.051, 18.991], [-6.131, 5.995, 19.535], [1.326, 3.872, 19.576], [-0.173, 8.108, 19.564], [-3.4, 4.486, 19.541], [-4.892, 8.75, 19.562], [2.55, 6.608, 19.585], [-2.532, 8.43, 20.261], [-8.488, 6.295, 20.259], [-1.042, 4.184, 20.261], [-4.167, 6.651, 21.021], [-5.651, 10.898, 21.056], [-2.672, 2.399, 21.042], [-6.858, 8.082, 21.037], [0.586, 5.961, 21.058], [-0.897, 10.208, 21.027], [-1.79, 6.301, 21.827], [-3.275, 10.558, 21.822], [-0.297, 2.054, 21.828], [-6.108, 5.908, 22.488], [1.337, 3.783, 22.506], [-0.148, 8.035, 22.508], [-4.918, 8.826, 22.502], [2.535, 6.703, 22.509], [-3.423, 4.572, 22.496], [-2.534, 8.429, 23.149], [-8.488, 6.302, 23.176], [-1.042, 4.181, 23.175], [-6.886, 8.122, 23.801], [0.569, 5.997, 23.814], [-0.921, 10.247, 23.804], [-4.14, 6.611, 23.803], [-5.634, 10.867, 23.809], [-2.652, 2.362, 23.812], [-3.28, 10.546, 24.498], [-0.298, 2.052, 24.508], [-1.785, 6.311, 24.495], [-4.916, 8.773, 25.261], [2.53, 6.656, 25.297], [-3.416, 4.527, 25.271], [1.333, 3.832, 25.277], [-0.146, 8.084, 25.289], [-6.119, 5.957, 25.26], [-2.528, 8.428, 26.046], [-8.496, 6.304, 26.042], [-1.042, 4.183, 26.044], [-6.856, 8.044, 26.736], [0.603, 5.909, 26.778], [-0.881, 10.169, 26.758], [-5.679, 10.942, 26.756], [-2.686, 2.456, 26.778], [-4.168, 6.686, 26.727]]}}], "notes_on_the_results": {"notes": ["in cells 1 and 2 the two interfaces together are rich in the semiconductor's anions, as the search could choose among a face's endings and add atoms; a real contact with fewer to draw on could have another barrier", "the search could add or remove atoms at the chemical potentials given, as if from a reservoir, and the interface energy includes what that gained; had the two crystals been their only source, with pure elements left over or the alloy's proportions shifted, the same cells would give 2.07 J/m², or less if those elements reacted in turn"]}, "run_times": ["structure search with the learned potential PET-MAD, 2 runs (113 to 170 atoms): 461 to 631 s each on 16 vCPUs (Intel Xeon).", "r²SCAN relaxation in our DFT code, 2 runs (113 to 170 atoms): 109 to 258 s each on 16 vCPUs (AMD EPYC, Intel Xeon).", "r²SCAN single point in our DFT code (113 atoms): 759 s on 16 vCPUs (Intel Xeon).", "r²SCAN single point in our DFT code (170 atoms): 388 s on 16 vCPUs (AMD EPYC)."]}